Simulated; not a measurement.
{"material": "Ti₃Ga on Ge(001)", "family": "metallic compounds on silicon and germanium", "design": {"semiconductor": "Ge", "face": "(001)", "contact": "Ti3Ga"}, "name": "Ti₃Ga on Ge(001)", "semiconductor": "Ge", "semiconductor_face": "(001)", "contact": "Ti3Ga", "contact_structure": "relaxed from COD 1523233", "contact_space_group": "P6_3/mmc", "spin": "none, so any magnetic order is left out", "terminating_element": null, "segregated_element": null, "method": "Periodic cells of alternating semiconductor and contact, each with two interfaces and its own orientation of the contact, which takes the strain. The learned potential PET-MAD chose each cell's endings and arrangement. Our DFT code then relaxed all but the semiconductor's middle in r²SCAN (PAW, 480 eV). A barrier joins r²SCAN's Fermi level to the bulk's HSE06 band edges through the electrostatic potential in that middle, with spin–orbit coupling in the valence edge. It and the interface energy are means of the cell's two interfaces. The interface energy is against the bulk semiconductor and the strained contact, whose strain energy is the learned potential's, at the chemical potentials given, which are in the middle of any range that is left free, and against the pure element for any added atoms. That with no reservoir has each cell at the potentials that favour it least, of those that the two crystals allow. A relaxation has settled once its forces are under 0.12 eV/Å and the next step promises under 0.03 eV, or once they are under 0.35 eV/Å and two steps have gained under 0.03 eV.", "check_against_measurements": {"summary": "This method failed its comparison with measurements on such contacts. Against published barriers of 12 compound contacts on Si and Ge, half of them sputtered nitrides and most with one reading, it was 0.30 eV off (root mean square). The difference between two contacts was 0.36 eV off, which is worse than the 0.26 eV of predicting none, and had the right sign in only 7 of 18 pairs that differ by 0.2 eV or more. Three of the nitrides, including the worst miss, had an amorphous layer at the interface, which the calculation lacks, but it fails without them too. SiGe and interface energies are unchecked. So these values are this method's, and aren't known to be a real contact's.", "properties": {}}, "known_limit": "In the comparison with measurements, six of the seven contacts on Ge whose electron barriers were calculated under 0.35 eV measure 0.49 to 0.60 eV. So a low calculated electron barrier on Ge, or a high one for holes, is probably not a real contact's.", "notes": ["every interface is clean and at 0 K; the search lets the outer 3 to 4 Å of each crystal mix, which for a reactive metal can take up most or all of the contact, as that may be only 11 Å thick", "the search is short and can miss the lowest arrangement, and the barriers have no image lowering or band bending", "the k-mesh is shifted to leave out the zone's centre, so states at a band's very edge aren't sampled; a negative barrier means that the Fermi level lies in the band, and its size is rough", "VASP supplied the band edges' small steps from the k-mesh to the true extrema, and the spin–orbit shift"], "caution": "Some of these results are doubtful; see the notes after them.", "electron_barrier_eV": 0.46, "hole_barrier_eV": 0.19, "hse06_band_gap_eV": 0.65, "interface_energy_J_per_m2": 0.21, "interface_energy_with_no_reservoir_J_per_m2": 0.45, "values_are": "means over the cells", "cells_without_a_result": 0, "barrier_standard_error_eV": 0.1, "barrier_standard_error_is": "from the 0.14 eV by which such a contact's cells usually scatter", "chemical_potentials_against_the_elements_eV": {"Ge": 0.0, "Ti": -0.24, "Ga": -0.72}, "cells": [{"contact_face": "(10-11)", "contact_strains_percent": [-0.1, -1.9], "area_angstrom2": 112.7, "formula": "Ga24Ge118Ti87", "electron_barrier_eV": 0.46, "hole_barrier_eV": 0.19, "interface_energy_J_per_m2": 0.23, "depth_of_the_deepest_atom_whose_bonding_differs_from_the_bulks_angstrom": 4.3, "k_mesh": [6, 2, 1], "largest_force_eV_per_angstrom": 0.11, "relaxation_settled": true, "thickest_mixed_layer_angstrom": 3.1, "contact_atoms": 111, "contact_atoms_over_3.6_angstrom_from_the_semiconductors": 63, "structure_from_the_learned_potential": {"lattice_angstrom": [[4.013, 4.013, 0.0], [-16.053, 12.04, 0.0], [0.431, -0.709, 38.943]], "species": ["Ga", "Ga", "Ti", "Ga", "Ti", "Ti", "Ga", "Ti", "Ga", "Ti", "Ga", "Ti", "Ti", "Ti", "Ti", "Ti", "Ge", "Ti", "Ti", "Ge", "Ti", "Ge", "Ti", "Ge", "Ti", "Ge", "Ti", "Ti", "Ge", "Ge", "Ge", "Ge", "Ge", "Ti", "Ge", "Ti", "Ti", "Ge", "Ge", "Ge", "Ge", "Ge", "Ge", "Ge", "Ge", "Ge", "Ge", "Ge", "Ge", "Ge", "Ge", "Ge", "Ge", "Ge", "Ge", "Ge", "Ge", "Ge", "Ge", "Ge", "Ge", "Ge", "Ge", "Ge", "Ge", "Ge", "Ge", "Ge", "Ge", "Ge", "Ge", "Ge", "Ge", "Ge", "Ge", "Ge", "Ge", "Ge", "Ge", "Ge", "Ge", "Ge", "Ge", "Ge", "Ge", "Ge", "Ge", "Ge", "Ge", "Ge", "Ge", "Ge", "Ge", "Ge", "Ge", "Ge", "Ge", "Ge", "Ge", "Ge", "Ge", "Ge", "Ge", "Ge", "Ge", "Ge", "Ge", "Ge", "Ge", "Ge", "Ge", "Ge", "Ge", "Ge", "Ge", "Ge", "Ge", "Ge", "Ge", "Ge", "Ge", "Ge", "Ge", "Ge", "Ge", "Ge", "Ge", "Ge", "Ge", "Ge", "Ge", "Ge", "Ge", "Ge", "Ti", "Ti", "Ge", "Ge", "Ge", "Ge", "Ge", "Ge", "Ge", "Ti", "Ge", "Ge", "Ti", "Ti", "Ti", "Ti", "Ti", "Ti", "Ge", "Ti", "Ti", "Ti", "Ti", "Ti", "Ti", "Ga", "Ti", "Ga", "Ga", "Ga", "Ti", "Ti", "Ti", "Ga", "Ga", "Ti", "Ti", "Ti", "Ti", "Ti", "Ti", "Ti", "Ti", "Ti", "Ti", "Ti", "Ti", "Ti", "Ti", "Ti", "Ga", "Ga", "Ga", "Ga", "Ga", "Ga", "Ti", "Ti", "Ti", "Ti", "Ti", "Ti", "Ti", "Ti", "Ti", "Ti", "Ti", "Ti", "Ti", "Ti", "Ti", "Ti", "Ti", "Ti", "Ga", "Ga", "Ga", "Ga", "Ga", "Ga", "Ti", "Ti", "Ti", "Ti", "Ti", "Ti", "Ti", "Ti", "Ti", "Ti", "Ti", "Ti", "Ti", "Ti", "Ti"], "cartesian_positions_angstrom": [[-11.273, 9.362, -14.768], [-4.5, 6.884, -14.714], [-0.053, 2.192, -14.819], [2.134, 4.101, -14.688], [-2.609, 8.885, -14.735], [-9.367, 11.553, -14.738], [-11.13, 13.503, -14.335], [-12.974, 11.322, -14.239], [-8.572, 6.901, -14.239], [-6.572, 8.886, -14.222], [-2.012, 4.06, -14.135], [0.165, 5.789, -13.904], [-15.531, 12.1, -13.174], [-13.411, 13.991, -13.003], [-9.153, 9.59, -13.034], [-4.51, 4.506, -12.875], [-6.282, 6.668, -12.878], [-6.713, 11.16, -12.743], [-2.409, 6.427, -12.653], [-10.922, 11.718, -12.383], [-4.484, 8.886, -12.381], [0.263, 2.645, -12.342], [-8.587, 13.118, -12.076], [-13.498, 11.596, -11.748], [2.181, 4.566, -11.679], [0.099, 6.238, -11.415], [-1.758, 3.792, -11.345], [-7.669, 8.154, -11.301], [-2.474, 8.838, -10.934], [-4.489, 6.746, -10.875], [-12.056, 14.855, -10.865], [-8.24, 10.739, -10.736], [-10.345, 9.074, -10.704], [1.547, 1.609, -10.339], [-5.765, 10.08, -10.274], [-4.118, 4.413, -9.975], [-11.839, 12.334, -9.886], [-1.919, 6.034, -9.818], [-9.796, 14.09, -9.652], [-0.912, 1.854, -9.601], [-6.04, 7.906, -8.937], [1.995, 3.742, -8.756], [-9.628, 11.623, -8.826], [-9.915, 7.923, -8.546], [-1.85, 3.857, -8.5], [-2.091, 8.091, -8.391], [-14.026, 12.161, -8.272], [-7.886, 8.072, -7.181], [-4.204, 8.069, -7.186], [3.912, 3.942, -7.085], [-7.928, 12.004, -7.12], [-3.954, 4.037, -7.086], [0.141, 4.057, -7.094], [-11.879, 12.05, -7.094], [-12.03, 10.025, -5.708], [-4.029, 10.083, -5.723], [-8.014, 10.022, -5.677], [0.008, 6.03, -5.666], [-4.016, 6.076, -5.704], [-12.032, 14.015, -5.64], [-0.007, 2.0, -5.702], [-6.02, 10.033, -4.257], [-2.007, 6.02, -4.257], [-6.02, 6.02, -4.257], [-14.047, 14.047, -4.257], [-2.007, 2.007, -4.257], [-10.033, 10.033, -4.257], [-10.033, 14.047, -4.257], [-10.033, 8.027, -2.838], [-2.007, 8.027, -2.838], [-6.02, 8.027, -2.838], [2.007, 4.013, -2.838], [-2.007, 4.013, -2.838], [-10.033, 12.04, -2.838], [-14.047, 12.04, -2.838], [-4.013, 8.027, -1.419], [0.0, 4.013, -1.419], [-4.013, 4.013, -1.419], [-12.04, 12.04, -1.419], [-12.04, 16.053, -1.419], [-8.027, 8.027, -1.419], [-8.027, 12.04, -1.419], [-4.013, 10.033, 0.0], [0.0, 6.02, 0.0], [-4.013, 6.02, 0.0], [-12.04, 14.047, 0.0], [0.0, 2.007, 0.0], [-8.027, 10.033, 0.0], [-12.04, 10.033, 0.0], [-2.007, 6.02, 1.419], [-14.047, 14.047, 1.419], [-2.007, 2.007, 1.419], [-10.033, 10.033, 1.419], [-10.033, 14.047, 1.419], [-6.02, 6.02, 1.419], [-6.02, 10.033, 1.419], [-2.007, 8.027, 2.838], [2.007, 4.013, 2.838], [-2.007, 4.013, 2.838], [-10.033, 12.04, 2.838], [-14.047, 12.04, 2.838], [-6.02, 8.027, 2.838], [-10.033, 8.027, 2.838], [0.0, 4.013, 4.257], [-12.04, 12.04, 4.257], [-12.04, 16.053, 4.257], [-8.027, 8.027, 4.257], [-8.027, 12.04, 4.257], [-4.013, 4.013, 4.257], [-4.013, 8.027, 4.257], [0.006, 6.025, 5.611], [-11.981, 14.082, 5.724], [0.088, 1.989, 5.731], [-7.999, 10.08, 5.695], [-12.021, 9.979, 5.652], [-4.106, 6.031, 5.694], [-4.136, 10.006, 5.731], [-2.015, 5.977, 6.968], [-2.018, 2.007, 7.014], [-10.018, 9.929, 7.043], [-9.949, 14.002, 7.144], [-6.144, 6.051, 7.155], [-13.931, 13.964, 7.252], [-6.098, 10.106, 7.306], [-10.52, 11.921, 8.34], [-1.94, 4.016, 8.409], [-2.063, 7.921, 8.435], [2.026, 4.12, 8.561], [-6.905, 8.085, 8.542], [-13.036, 11.783, 8.593], [-9.495, 8.14, 8.725], [-3.984, 4.302, 9.733], [0.004, 3.782, 9.946], [-3.977, 7.654, 10.023], [-14.039, 13.766, 10.061], [-6.162, 6.125, 10.162], [-0.5, 1.016, 10.261], [-11.754, 9.449, 10.383], [-9.559, 11.574, 10.593], [-6.939, 8.506, 11.222], [-13.281, 11.501, 11.286], [-8.788, 6.593, 11.292], [-11.58, 13.386, 11.342], [-1.132, 5.477, 11.633], [-2.947, 3.173, 11.744], [-2.2, 7.868, 11.901], [-9.509, 9.075, 11.795], [-3.975, 5.626, 11.988], [-7.397, 11.006, 12.049], [-11.652, 15.84, 12.31], [-0.389, 2.71, 12.307], [1.563, 4.806, 12.509], [2.146, 2.158, 12.651], [-4.688, 8.342, 12.665], [-9.249, 13.304, 12.746], [-11.073, 11.146, 12.791], [-6.589, 6.311, 12.89], [-9.174, 6.895, 13.889], [-2.167, 4.313, 13.935], [-7.114, 8.856, 13.982], [-11.703, 13.606, 14.117], [-0.181, 6.257, 14.116], [-13.647, 11.566, 14.181], [-11.021, 8.801, 14.392], [-2.23, 8.022, 14.522], [-8.973, 10.747, 14.493], [0.542, 1.534, 14.625], [-4.299, 6.139, 14.599], [2.586, 3.601, 14.769], [0.039, 4.044, 15.732], [-9.458, 13.265, 15.716], [-6.763, 6.658, 15.678], [-2.001, 2.035, 15.709], [-11.499, 11.212, 15.716], [-4.78, 8.665, 15.61], [-11.273, 15.369, 16.316], [-8.738, 8.549, 16.223], [-1.938, 5.906, 16.269], [-13.327, 13.289, 16.374], [-6.781, 10.525, 16.167], [-3.988, 3.878, 16.254], [2.206, 3.798, 17.423], [-11.243, 9.031, 17.32], [-4.511, 6.452, 17.319], [0.207, 1.792, 17.44], [-9.224, 11.032, 17.361], [-2.492, 8.416, 17.352], [0.301, 5.711, 17.987], [-13.122, 10.978, 17.985], [-6.436, 8.322, 17.912], [-1.696, 3.695, 18.057], [-11.11, 12.988, 18.008], [-4.424, 10.301, 17.962], [-2.211, 6.231, 19.126], [-11.613, 15.542, 19.151], [-8.91, 8.827, 19.085], [-4.251, 4.188, 19.137], [-13.659, 13.479, 19.16], [-6.955, 10.798, 19.061], [-1.465, 1.485, 19.689], [-10.865, 10.761, 19.623], [-4.153, 8.09, 19.644], [0.506, 3.448, 19.705], [-8.901, 12.714, 19.62], [-6.21, 6.061, 19.611], [-0.016, 5.989, 20.78], [-13.399, 11.271, 20.76], [-6.679, 8.597, 20.723], [-2.001, 3.968, 20.861], [-11.383, 13.269, 20.795], [-8.685, 6.575, 20.763], [-1.897, 7.884, 21.4], [0.729, 1.166, 21.401], [-8.605, 10.49, 21.325], [-3.872, 5.875, 21.468], [2.752, 3.145, 21.451], [-10.609, 8.457, 21.355], [-4.357, 8.432, 22.541], [-1.837, 1.674, 22.552], [-11.056, 11.031, 22.43], [-6.419, 6.388, 22.478], [0.181, 3.659, 22.571], [-9.083, 12.974, 22.452], [-3.691, 3.655, 23.113], [-13.063, 12.922, 23.087], [-6.38, 10.278, 23.023], [-1.608, 5.635, 23.218], [-11.053, 14.933, 23.032], [-8.44, 8.267, 22.991]]}, "structure_relaxed_in_r2scan": {"lattice_angstrom": [[4.013, 4.013, 0.0], [-16.053, 12.04, 0.0], [0.467, -0.682, 38.902]], "species": ["Ga", "Ga", "Ti", "Ga", "Ti", "Ti", "Ga", "Ti", "Ga", "Ti", "Ga", "Ti", "Ti", "Ti", "Ti", "Ti", "Ge", "Ti", "Ti", "Ge", "Ti", "Ge", "Ti", "Ge", "Ti", "Ge", "Ti", "Ti", "Ge", "Ge", "Ge", "Ge", "Ge", "Ti", "Ge", "Ti", "Ti", "Ge", "Ge", "Ge", "Ge", "Ge", "Ge", "Ge", "Ge", "Ge", "Ge", "Ge", "Ge", "Ge", "Ge", "Ge", "Ge", "Ge", "Ge", "Ge", "Ge", "Ge", "Ge", "Ge", "Ge", "Ge", "Ge", "Ge", "Ge", "Ge", "Ge", "Ge", "Ge", "Ge", "Ge", "Ge", "Ge", "Ge", "Ge", "Ge", "Ge", "Ge", "Ge", "Ge", "Ge", "Ge", "Ge", "Ge", "Ge", "Ge", "Ge", "Ge", "Ge", "Ge", "Ge", "Ge", "Ge", "Ge", "Ge", "Ge", "Ge", "Ge", "Ge", "Ge", "Ge", "Ge", "Ge", "Ge", "Ge", "Ge", "Ge", "Ge", "Ge", "Ge", "Ge", "Ge", "Ge", "Ge", "Ge", "Ge", "Ge", "Ge", "Ge", "Ge", "Ge", "Ge", "Ge", "Ge", "Ge", "Ge", "Ge", "Ge", "Ge", "Ge", "Ge", "Ge", "Ge", "Ge", "Ti", "Ti", "Ge", "Ge", "Ge", "Ge", "Ge", "Ge", "Ge", "Ti", "Ge", "Ge", "Ti", "Ti", "Ti", "Ti", "Ti", "Ti", "Ge", "Ti", "Ti", "Ti", "Ti", "Ti", "Ti", "Ga", "Ti", "Ga", "Ga", "Ga", "Ti", "Ti", "Ti", "Ga", "Ga", "Ti", "Ti", "Ti", "Ti", "Ti", "Ti", "Ti", "Ti", "Ti", "Ti", "Ti", "Ti", "Ti", "Ti", "Ti", "Ga", "Ga", "Ga", "Ga", "Ga", "Ga", "Ti", "Ti", "Ti", "Ti", "Ti", "Ti", "Ti", "Ti", "Ti", "Ti", "Ti", "Ti", "Ti", "Ti", "Ti", "Ti", "Ti", "Ti", "Ga", "Ga", "Ga", "Ga", "Ga", "Ga", "Ti", "Ti", "Ti", "Ti", "Ti", "Ti", "Ti", "Ti", "Ti", "Ti", "Ti", "Ti", "Ti", "Ti", "Ti"], "cartesian_positions_angstrom": [[-11.284, 9.3, -14.684], [-4.511, 6.819, -14.721], [-0.058, 2.128, -14.858], [2.134, 4.093, -14.708], [-2.624, 8.805, -14.74], [-9.428, 11.48, -14.702], [-11.154, 13.485, -14.262], [-12.93, 11.3, -14.228], [-8.574, 6.837, -14.26], [-6.555, 8.825, -14.207], [-2.001, 3.977, -14.091], [0.129, 5.659, -13.86], [-15.468, 12.141, -13.134], [-13.448, 14.094, -13.033], [-9.121, 9.564, -12.979], [-4.502, 4.468, -12.837], [-6.295, 6.601, -12.902], [-6.662, 11.058, -12.717], [-2.427, 6.41, -12.68], [-10.847, 11.64, -12.319], [-4.478, 8.815, -12.382], [0.196, 2.667, -12.369], [-8.584, 13.094, -12.034], [-13.384, 11.662, -11.738], [2.203, 4.591, -11.666], [0.106, 6.237, -11.384], [-1.743, 3.793, -11.253], [-7.473, 8.103, -11.221], [-2.45, 8.769, -10.912], [-4.579, 6.742, -10.853], [-12.035, 14.816, -10.925], [-8.2, 10.695, -10.688], [-10.303, 8.98, -10.707], [1.55, 1.637, -10.398], [-5.66, 10.078, -10.27], [-4.025, 4.472, -9.926], [-11.855, 12.41, -9.794], [-1.825, 5.993, -9.776], [-9.7, 14.086, -9.672], [-0.915, 1.802, -9.552], [-6.125, 7.959, -8.818], [1.942, 3.733, -8.767], [-9.628, 11.62, -8.852], [-9.924, 7.894, -8.512], [-1.842, 3.784, -8.448], [-2.103, 8.017, -8.408], [-14.087, 12.168, -8.315], [-7.931, 8.084, -7.111], [-4.213, 8.073, -7.174], [3.881, 3.943, -7.089], [-7.943, 12.019, -7.121], [-3.972, 4.046, -7.08], [0.133, 4.051, -7.065], [-11.958, 12.056, -7.091], [-12.034, 10.041, -5.705], [-4.028, 10.076, -5.703], [-8.023, 10.05, -5.656], [0.004, 6.036, -5.662], [-4.019, 6.08, -5.697], [-12.033, 14.019, -5.64], [-0.005, 1.993, -5.69], [-6.02, 10.033, -4.257], [-2.007, 6.02, -4.257], [-6.02, 6.02, -4.257], [-14.047, 14.047, -4.257], [-2.007, 2.007, -4.257], [-10.033, 10.033, -4.257], [-10.033, 14.047, -4.257], [-10.033, 8.027, -2.838], [-2.007, 8.027, -2.838], [-6.02, 8.027, -2.838], [2.007, 4.013, -2.838], [-2.007, 4.013, -2.838], [-10.033, 12.04, -2.838], [-14.047, 12.04, -2.838], [-4.013, 8.027, -1.419], [0.0, 4.013, -1.419], [-4.013, 4.013, -1.419], [-12.04, 12.04, -1.419], [-12.04, 16.053, -1.419], [-8.027, 8.027, -1.419], [-8.027, 12.04, -1.419], [-4.013, 10.033, 0.0], [0.0, 6.02, 0.0], [-4.013, 6.02, 0.0], [-12.04, 14.047, 0.0], [0.0, 2.007, 0.0], [-8.027, 10.033, 0.0], [-12.04, 10.033, 0.0], [-2.007, 6.02, 1.419], [-14.047, 14.047, 1.419], [-2.007, 2.007, 1.419], [-10.033, 10.033, 1.419], [-10.033, 14.047, 1.419], [-6.02, 6.02, 1.419], [-6.02, 10.033, 1.419], [-2.007, 8.027, 2.838], [2.007, 4.013, 2.838], [-2.007, 4.013, 2.838], [-10.033, 12.04, 2.838], [-14.047, 12.04, 2.838], [-6.02, 8.027, 2.838], [-10.033, 8.027, 2.838], [0.0, 4.013, 4.257], [-12.04, 12.04, 4.257], [-12.04, 16.053, 4.257], [-8.027, 8.027, 4.257], [-8.027, 12.04, 4.257], [-4.013, 4.013, 4.257], [-4.013, 8.027, 4.257], [0.001, 6.029, 5.604], [-11.98, 14.077, 5.718], [0.084, 1.997, 5.728], [-7.992, 10.073, 5.682], [-12.019, 9.982, 5.64], [-4.095, 6.032, 5.685], [-4.12, 10.014, 5.713], [-2.013, 6.003, 6.966], [-2.025, 2.031, 7.003], [-10.019, 9.927, 7.025], [-9.945, 14.016, 7.143], [-6.128, 6.068, 7.126], [-13.937, 13.994, 7.241], [-6.076, 10.107, 7.271], [-10.512, 11.928, 8.319], [-1.97, 4.042, 8.392], [-2.07, 7.95, 8.42], [2.011, 4.136, 8.542], [-6.873, 8.094, 8.51], [-13.018, 11.795, 8.578], [-9.472, 8.13, 8.685], [-3.98, 4.314, 9.748], [-0.032, 3.694, 9.918], [-4.03, 7.826, 10.001], [-14.013, 13.78, 10.033], [-6.076, 6.098, 10.106], [-0.468, 1.03, 10.22], [-11.725, 9.465, 10.404], [-9.57, 11.549, 10.565], [-6.945, 8.482, 11.18], [-13.312, 11.488, 11.226], [-8.834, 6.543, 11.247], [-11.599, 13.393, 11.361], [-1.153, 5.454, 11.6], [-2.976, 3.186, 11.76], [-2.216, 7.871, 11.881], [-9.48, 9.065, 11.797], [-3.972, 5.672, 11.933], [-7.403, 11.019, 12.013], [-11.684, 15.845, 12.319], [-0.42, 2.734, 12.328], [1.57, 4.821, 12.519], [2.109, 2.165, 12.631], [-4.726, 8.325, 12.708], [-9.266, 13.317, 12.769], [-11.116, 11.177, 12.796], [-6.641, 6.355, 12.869], [-9.167, 6.88, 13.911], [-2.188, 4.328, 13.93], [-7.116, 8.86, 13.992], [-11.722, 13.603, 14.122], [-0.227, 6.256, 14.089], [-13.632, 11.59, 14.159], [-11.02, 8.813, 14.371], [-2.273, 8.009, 14.501], [-8.971, 10.746, 14.486], [0.525, 1.512, 14.631], [-4.332, 6.128, 14.578], [2.56, 3.592, 14.749], [0.032, 4.032, 15.718], [-9.427, 13.266, 15.713], [-6.767, 6.62, 15.685], [-2.014, 2.036, 15.677], [-11.459, 11.23, 15.715], [-4.774, 8.629, 15.632], [-11.271, 15.354, 16.3], [-8.722, 8.56, 16.195], [-1.957, 5.897, 16.256], [-13.333, 13.297, 16.361], [-6.757, 10.534, 16.159], [-4.001, 3.88, 16.238], [2.195, 3.8, 17.405], [-11.226, 9.042, 17.315], [-4.509, 6.437, 17.325], [0.199, 1.776, 17.43], [-9.205, 11.044, 17.353], [-2.5, 8.404, 17.354], [0.286, 5.702, 17.96], [-13.109, 10.985, 17.971], [-6.447, 8.314, 17.909], [-1.706, 3.681, 18.032], [-11.09, 12.989, 17.995], [-4.436, 10.298, 17.949], [-2.215, 6.206, 19.132], [-11.593, 15.529, 19.147], [-8.916, 8.827, 19.087], [-4.242, 4.162, 19.134], [-13.628, 13.482, 19.146], [-6.945, 10.795, 19.066], [-1.477, 1.464, 19.663], [-10.862, 10.77, 19.613], [-4.173, 8.095, 19.619], [0.497, 3.443, 19.655], [-8.883, 12.734, 19.612], [-6.216, 6.061, 19.601], [-0.01, 5.958, 20.76], [-13.373, 11.258, 20.751], [-6.684, 8.597, 20.714], [-2.001, 3.943, 20.851], [-11.366, 13.27, 20.789], [-8.685, 6.574, 20.751], [-1.897, 7.863, 21.367], [0.74, 1.16, 21.351], [-8.598, 10.492, 21.323], [-3.879, 5.847, 21.436], [2.755, 3.149, 21.414], [-10.598, 8.474, 21.356], [-4.361, 8.422, 22.502], [-1.83, 1.656, 22.558], [-11.036, 11.066, 22.452], [-6.401, 6.366, 22.465], [0.201, 3.649, 22.535], [-9.062, 12.974, 22.47], [-3.69, 3.615, 23.117], [-13.094, 12.924, 23.057], [-6.4, 10.275, 23.001], [-1.6, 5.609, 23.184], [-11.052, 14.937, 23.001], [-8.424, 8.27, 22.99]]}}, {"contact_face": "(0001)", "contact_strains_percent": [-0.1, -3.9], "area_angstrom2": 80.5, "formula": "Ga16Ge79Ti57", "electron_barrier_eV": 0.46, "hole_barrier_eV": 0.19, "interface_energy_J_per_m2": 0.2, "rough_electron_barriers_at_the_semiconductors_upper_and_lower_faces_from_the_field_in_its_middle_eV": [0.38, 0.55], "depth_of_the_deepest_atom_whose_bonding_differs_from_the_bulks_angstrom": 5.6, "k_mesh": [6, 2, 1], "largest_force_eV_per_angstrom": 0.092, "relaxation_settled": true, "thickest_mixed_layer_angstrom": 2.6, "contact_atoms": 73, "contact_atoms_over_3.6_angstrom_from_the_semiconductors": 37, "structure_from_the_learned_potential": {"lattice_angstrom": [[4.013, 4.013, 0.0], [-12.04, 8.027, 0.0], [1.902, -1.241, 35.943]], "species": ["Ti", "Ti", "Ti", "Ga", "Ga", "Ga", "Ti", "Ti", "Ti", "Ti", "Ti", "Ti", "Ga", "Ti", "Ga", "Ti", "Ti", "Ga", "Ge", "Ti", "Ti", "Ti", "Ge", "Ti", "Ge", "Ge", "Ti", "Ge", "Ge", "Ge", "Ti", "Ti", "Ti", "Ge", "Ge", "Ge", "Ge", "Ge", "Ge", "Ge", "Ge", "Ge", "Ge", "Ge", "Ge", "Ge", "Ge", "Ge", "Ge", "Ge", "Ge", "Ge", "Ge", "Ge", "Ge", "Ge", "Ge", "Ge", "Ge", "Ge", "Ge", "Ge", "Ge", "Ge", "Ge", "Ge", "Ge", "Ge", "Ge", "Ge", "Ge", "Ge", "Ge", "Ge", "Ge", "Ge", "Ge", "Ge", "Ge", "Ge", "Ge", "Ge", "Ge", "Ge", "Ge", "Ge", "Ge", "Ge", "Ge", "Ge", "Ge", "Ge", "Ge", "Ge", "Ge", "Ge", "Ge", "Ge", "Ge", "Ti", "Ge", "Ge", "Ge", "Ge", "Ti", "Ti", "Ti", "Ti", "Ti", "Ti", "Ti", "Ti", "Ti", "Ge", "Ga", "Ge", "Ti", "Ti", "Ga", "Ga", "Ti", "Ti", "Ga", "Ti", "Ti", "Ti", "Ti", "Ti", "Ti", "Ti", "Ti", "Ga", "Ga", "Ga", "Ti", "Ti", "Ti", "Ti", "Ti", "Ti", "Ga", "Ga", "Ga", "Ti", "Ti", "Ti", "Ti", "Ti", "Ti", "Ti", "Ti", "Ti"], "cartesian_positions_angstrom": [[-10.181, 9.362, -15.801], [-9.485, 6.727, -15.711], [-8.102, 11.418, -15.728], [-2.266, 7.277, -15.569], [-7.49, 8.735, -15.643], [-0.87, 1.988, -15.578], [-6.895, 6.01, -15.578], [-4.856, 7.92, -15.561], [-1.477, 4.566, -15.496], [1.172, 3.944, -15.552], [-4.273, 5.216, -15.428], [-3.626, 2.568, -15.368], [-10.614, 7.889, -13.612], [-8.766, 9.921, -13.474], [-5.311, 6.572, -13.323], [-5.957, 9.309, -13.33], [-2.581, 5.743, -13.258], [2.681, 4.459, -13.438], [-0.127, 4.876, -13.171], [0.634, 2.382, -13.168], [-7.94, 7.323, -13.204], [-3.168, 8.45, -13.078], [-4.578, 3.876, -13.018], [-2.111, 2.967, -12.775], [-7.668, 9.405, -11.267], [-8.395, 5.773, -11.154], [-9.963, 8.021, -11.112], [-3.697, 6.616, -11.005], [2.22, 2.957, -11.1], [-0.422, 1.142, -11.132], [-1.181, 6.386, -10.869], [-6.11, 7.341, -10.855], [-0.339, 3.736, -10.655], [-5.803, 4.858, -10.592], [-2.603, 2.324, -10.046], [-6.096, 9.894, -9.39], [1.884, 4.19, -8.715], [-1.975, 4.591, -8.704], [-10.043, 8.254, -8.538], [-1.91, 7.45, -8.468], [-6.028, 7.679, -8.324], [-0.06, 4.027, -7.172], [3.937, 4.05, -7.208], [-3.937, 4.098, -7.171], [-3.941, 7.96, -7.078], [-8.082, 8.012, -7.018], [-0.036, 2.02, -5.718], [-8.025, 5.981, -5.661], [-8.041, 10.078, -5.691], [0.05, 6.057, -5.73], [-4.011, 6.006, -5.636], [-6.02, 10.033, -4.257], [-2.007, 6.02, -4.257], [-6.02, 6.02, -4.257], [2.007, 2.007, -4.257], [-2.007, 2.007, -4.257], [-10.033, 8.027, -2.838], [-2.007, 8.027, -2.838], [-6.02, 8.027, -2.838], [2.007, 4.013, -2.838], [-2.007, 4.013, -2.838], [-4.013, 8.027, -1.419], [0.0, 4.013, -1.419], [-4.013, 4.013, -1.419], [-8.027, 8.027, -1.419], [4.013, 4.013, -1.419], [-8.027, 6.02, 0.0], [0.0, 6.02, 0.0], [-4.013, 6.02, 0.0], [-8.027, 10.033, 0.0], [0.0, 2.007, 0.0], [-2.007, 6.02, 1.419], [2.007, 2.007, 1.419], [-2.007, 2.007, 1.419], [-6.02, 6.02, 1.419], [-6.02, 10.033, 1.419], [-2.007, 8.027, 2.838], [2.007, 4.013, 2.838], [-2.007, 4.013, 2.838], [-6.02, 8.027, 2.838], [-10.033, 8.027, 2.838], [0.0, 4.013, 4.257], [-8.027, 8.027, 4.257], [4.013, 4.013, 4.257], [-4.013, 4.013, 4.257], [-4.013, 8.027, 4.257], [-0.06, 6.025, 5.781], [-7.978, 10.06, 5.67], [0.072, 1.954, 5.648], [-4.118, 6.074, 5.682], [-8.03, 5.99, 5.652], [-9.97, 9.94, 7.082], [-1.89, 1.723, 7.108], [-5.975, 9.945, 7.101], [-6.123, 6.108, 7.159], [-2.314, 6.14, 7.332], [-9.505, 7.926, 8.435], [-2.177, 8.219, 8.703], [1.677, 3.72, 8.69], [-0.036, 5.977, 8.675], [-6.607, 8.056, 8.646], [-3.528, 4.616, 8.881], [-1.229, 3.329, 8.837], [-7.879, 11.998, 9.116], [-6.303, 10.137, 10.543], [-3.604, 9.382, 10.836], [-2.958, 6.602, 10.835], [-1.58, 1.349, 10.913], [-8.264, 8.05, 10.76], [0.416, 3.419, 10.974], [-8.93, 10.716, 11.035], [-4.946, 4.637, 11.048], [-2.277, 3.974, 11.11], [-5.559, 7.362, 10.997], [-0.289, 6.006, 11.255], [-10.919, 8.829, 11.262], [-4.089, 7.893, 13.218], [-6.759, 8.613, 13.132], [-8.773, 6.566, 13.161], [1.923, 3.868, 13.348], [-7.437, 11.283, 13.342], [-6.12, 5.971, 13.25], [-3.441, 5.182, 13.341], [-1.46, 7.196, 13.373], [-0.134, 1.887, 13.361], [-9.489, 9.243, 13.391], [-2.84, 2.491, 13.438], [-0.761, 4.557, 13.46], [0.437, 3.405, 15.73], [-6.233, 10.121, 15.562], [-4.946, 4.75, 15.676], [-0.318, 6.079, 15.752], [-11.006, 8.77, 15.692], [-5.628, 7.449, 15.565], [-1.653, 1.338, 15.739], [-8.302, 8.048, 15.566], [-2.992, 6.669, 15.673], [-8.971, 10.764, 15.708], [-7.62, 5.416, 15.585], [-2.312, 4.044, 15.746], [1.899, 3.865, 18.099], [-8.752, 6.577, 17.882], [-3.435, 5.193, 18.055], [-0.782, 4.577, 18.068], [-7.447, 11.273, 18.008], [-6.068, 5.992, 17.947], [-1.45, 7.238, 18.033], [-0.138, 1.864, 18.09], [-6.747, 8.606, 17.88], [-2.844, 2.506, 18.129], [-9.543, 9.228, 17.994], [-4.119, 7.905, 17.944]]}, "structure_relaxed_in_r2scan": {"lattice_angstrom": [[4.013, 4.013, 0.0], [-12.04, 8.027, 0.0], [1.88, -1.183, 35.895]], "species": ["Ti", "Ti", "Ti", "Ga", "Ga", "Ga", "Ti", "Ti", "Ti", "Ti", "Ti", "Ti", "Ga", "Ti", "Ga", "Ti", "Ti", "Ga", "Ge", "Ti", "Ti", "Ti", "Ge", "Ti", "Ge", "Ge", "Ti", "Ge", "Ge", "Ge", "Ti", "Ti", "Ti", "Ge", "Ge", "Ge", "Ge", "Ge", "Ge", "Ge", "Ge", "Ge", "Ge", "Ge", "Ge", "Ge", "Ge", "Ge", "Ge", "Ge", "Ge", "Ge", "Ge", "Ge", "Ge", "Ge", "Ge", "Ge", "Ge", "Ge", "Ge", "Ge", "Ge", "Ge", "Ge", "Ge", "Ge", "Ge", "Ge", "Ge", "Ge", "Ge", "Ge", "Ge", "Ge", "Ge", "Ge", "Ge", "Ge", "Ge", "Ge", "Ge", "Ge", "Ge", "Ge", "Ge", "Ge", "Ge", "Ge", "Ge", "Ge", "Ge", "Ge", "Ge", "Ge", "Ge", "Ge", "Ge", "Ge", "Ti", "Ge", "Ge", "Ge", "Ge", "Ti", "Ti", "Ti", "Ti", "Ti", "Ti", "Ti", "Ti", "Ti", "Ge", "Ga", "Ge", "Ti", "Ti", "Ga", "Ga", "Ti", "Ti", "Ga", "Ti", "Ti", "Ti", "Ti", "Ti", "Ti", "Ti", "Ti", "Ga", "Ga", "Ga", "Ti", "Ti", "Ti", "Ti", "Ti", "Ti", "Ga", "Ga", "Ga", "Ti", "Ti", "Ti", "Ti", "Ti", "Ti", "Ti", "Ti", "Ti"], "cartesian_positions_angstrom": [[-10.205, 9.346, -15.808], [-9.481, 6.722, -15.69], [-8.111, 11.424, -15.706], [-2.241, 7.272, -15.57], [-7.489, 8.713, -15.66], [-0.899, 1.948, -15.627], [-6.873, 6.0, -15.578], [-4.829, 7.922, -15.543], [-1.466, 4.511, -15.468], [1.143, 3.85, -15.613], [-4.28, 5.161, -15.429], [-3.614, 2.5, -15.342], [-10.601, 7.896, -13.59], [-8.765, 9.932, -13.552], [-5.277, 6.56, -13.325], [-5.962, 9.315, -13.332], [-2.56, 5.769, -13.308], [2.524, 4.483, -13.47], [-0.13, 4.836, -13.08], [0.545, 2.312, -13.255], [-7.922, 7.33, -13.218], [-3.11, 8.442, -13.091], [-4.535, 3.845, -13.037], [-2.111, 2.966, -12.585], [-7.682, 9.36, -11.313], [-8.401, 5.758, -11.17], [-9.977, 8.059, -11.083], [-3.708, 6.553, -11.024], [2.175, 2.843, -11.171], [-0.421, 1.038, -11.171], [-1.141, 6.351, -10.91], [-6.089, 7.301, -10.837], [-0.304, 3.623, -10.516], [-5.976, 4.8, -10.523], [-2.639, 2.298, -9.946], [-6.118, 9.869, -9.439], [1.872, 4.228, -8.642], [-1.95, 4.704, -8.685], [-10.05, 8.218, -8.514], [-1.893, 7.412, -8.41], [-6.025, 7.684, -8.305], [-0.073, 4.058, -7.131], [3.94, 4.034, -7.177], [-3.912, 4.115, -7.17], [-3.943, 7.97, -7.066], [-8.08, 8.009, -7.011], [-0.037, 2.026, -5.708], [-8.025, 5.987, -5.654], [-8.044, 10.066, -5.68], [0.054, 6.089, -5.712], [-4.013, 6.014, -5.626], [-6.02, 10.033, -4.257], [-2.007, 6.02, -4.257], [-6.02, 6.02, -4.257], [2.007, 2.007, -4.257], [-2.007, 2.007, -4.257], [-10.033, 8.027, -2.838], [-2.007, 8.027, -2.838], [-6.02, 8.027, -2.838], [2.007, 4.013, -2.838], [-2.007, 4.013, -2.838], [-4.013, 8.027, -1.419], [0.0, 4.013, -1.419], [-4.013, 4.013, -1.419], [-8.027, 8.027, -1.419], [4.013, 4.013, -1.419], [-8.027, 6.02, 0.0], [0.0, 6.02, 0.0], [-4.013, 6.02, 0.0], [-8.027, 10.033, 0.0], [0.0, 2.007, 0.0], [-2.007, 6.02, 1.419], [2.007, 2.007, 1.419], [-2.007, 2.007, 1.419], [-6.02, 6.02, 1.419], [-6.02, 10.033, 1.419], [-2.007, 8.027, 2.838], [2.007, 4.013, 2.838], [-2.007, 4.013, 2.838], [-6.02, 8.027, 2.838], [-10.033, 8.027, 2.838], [0.0, 4.013, 4.257], [-8.027, 8.027, 4.257], [4.013, 4.013, 4.257], [-4.013, 4.013, 4.257], [-4.013, 8.027, 4.257], [-0.008, 6.028, 5.793], [-7.986, 10.052, 5.671], [0.092, 1.95, 5.644], [-4.097, 6.069, 5.668], [-8.015, 5.989, 5.643], [-9.962, 9.914, 7.1], [-1.828, 1.681, 7.137], [-5.965, 9.949, 7.084], [-6.102, 6.134, 7.142], [-2.312, 6.132, 7.33], [-9.486, 7.892, 8.442], [-2.166, 8.213, 8.659], [1.629, 3.691, 8.725], [-0.004, 6.043, 8.593], [-6.63, 8.072, 8.648], [-3.549, 4.682, 8.873], [-1.261, 3.352, 8.83], [-7.904, 11.925, 9.072], [-6.315, 10.178, 10.606], [-3.621, 9.378, 10.734], [-3.014, 6.652, 10.809], [-1.623, 1.336, 10.941], [-8.333, 8.084, 10.762], [0.398, 3.449, 10.989], [-8.96, 10.75, 11.071], [-4.959, 4.713, 11.033], [-2.283, 4.011, 11.116], [-5.622, 7.43, 10.958], [-0.329, 6.066, 11.187], [-10.999, 8.885, 11.203], [-4.141, 7.925, 13.159], [-6.825, 8.655, 13.117], [-8.798, 6.584, 13.134], [1.895, 3.899, 13.349], [-7.456, 11.331, 13.293], [-6.144, 6.013, 13.203], [-3.455, 5.232, 13.324], [-1.504, 7.252, 13.313], [-0.177, 1.942, 13.342], [-9.531, 9.259, 13.323], [-2.864, 2.532, 13.38], [-0.757, 4.621, 13.408], [0.406, 3.445, 15.698], [-6.259, 10.157, 15.531], [-4.952, 4.812, 15.636], [-0.343, 6.136, 15.711], [-11.049, 8.808, 15.634], [-5.657, 7.486, 15.529], [-1.691, 1.378, 15.696], [-8.327, 8.078, 15.521], [-3.015, 6.723, 15.626], [-9.006, 10.801, 15.662], [-7.64, 5.45, 15.538], [-2.331, 4.099, 15.722], [1.876, 3.891, 18.046], [-8.771, 6.593, 17.838], [-3.435, 5.246, 18.02], [-0.788, 4.636, 18.033], [-7.476, 11.291, 17.955], [-6.088, 6.02, 17.916], [-1.44, 7.301, 18.0], [-0.165, 1.899, 18.051], [-6.78, 8.637, 17.816], [-2.845, 2.543, 18.089], [-9.581, 9.236, 17.914], [-4.148, 7.945, 17.902]]}}], "notes_on_the_results": {"notes": ["in all of its cells the two crystals have mixed, so the interface isn't abrupt: the barrier there is that of the mixed layer found, and not of the contact's own crystal and face, and the interface energy includes the heat of that reaction, as far as this thin cell and short search let it go", "the search could add or remove atoms at the chemical potentials given, as if from a reservoir, and the interface energy includes what that gained; had the two crystals been their only source, with pure elements left over, the same cells would give 0.45 J/m², or less if those elements reacted in turn"]}, "run_times": ["structure search with the learned potential PET-MAD, 2 runs (152 to 229 atoms): 877 to 1,088 s each on 16 vCPUs (AMD EPYC).", "r²SCAN relaxation in our DFT code (229 atoms): 475 s on 60 vCPUs (AMD EPYC).", "r²SCAN single point in our DFT code (229 atoms): 1,070 s on 60 vCPUs (AMD EPYC).", "r²SCAN relaxation in our DFT code (152 atoms): 751 s on 16 vCPUs (Intel Xeon).", "r²SCAN single point in our DFT code (152 atoms): 178 s on 60 vCPUs (AMD EPYC)."]}